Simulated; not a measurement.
{"material": "amorphous Sn₃₈In₃₆Hf₂₆ oxide", "family": "amorphous oxide semiconductors", "design": {"base": "In", "second": "Hf", "second_percent": 26, "third": "Sn", "third_percent": 38, "fourth": null, "fourth_percent": 0}, "nominal_atomic_percent": {"Hf": 9.22, "In": 12.77, "O": 64.54, "Sn": 13.48}, "method": "One cell of this glass, which learned potentials quenched from the melt and DFT then relaxed. One cell's values scatter about the glass's. Springs kept the hot anions from pairing. So fast a quench leaves more disorder than a real glass has, and the composition may really crystallise or unmix. VASP then calculated the cells in r²SCAN+rVV10 at one k-point, without spin. A cell counts as relaxed if no force is over 0.15 eV/Å. A learned potential proposes how the ions follow a strain or a field, and directions in which it slides are pinned. That can leave one cell's modulus a fifth too high. The moduli are Voigt's averages, an upper bound. Neighbours are counted within 1.32 times the cation's usual distance to its three nearest anions, and their means are over the cations. The mean bond length averages each kind of bond's median. The formation energy is from the elements' crystals and molecules, whose runs had their own cutoff and k-meshes, with no correction. The electrons' responses are plain r²SCAN's. ε∞ is from our DFT code, by perturbation theory on a 3×3×3 mesh, with the cells as VASP had relaxed them. The ions' part of κ is VASP's, with Born charges from a finite field at one k-point. The spectrum is VASP's, of independent electrons on a 3×3×3 mesh, with the empty bands raised by HSE06's shift. Tauc's line is fitted where α is 30,000 to 200,000 per cm, and no gap is given where it ends well below the cells' lowest transitions. The index is at 633 nm, from our DFT code's ε∞, with that spectrum's dispersion.", "check_against_measurements": {"summary": "Against measurements on dense films and bulk glasses of oxides and oxynitrides, this method's mean error, and its root-mean-square error in a change, were: density 1% low and 5% (45 cases); Young's modulus 18% low and 21% (29 cases); index 1% high and 3% (34 cases); dielectric constant κ 3% low and 37% (76 cases); Tauc gap 13% low and 23% (31 cases, and 1 with no value). Over amorphous materials of all sorts, they were 1% high and 2% for 50 bond lengths, and 1% high and 13% for 53 coordination numbers. No formation energy or thermal conductivity was compared. Those cases had ε∞ from VASP's finite field at one k-point, so the index and κ with our DFT code's ε∞ haven't been compared with measurements.", "properties": {"density": {"bar": "met", "least_change_taken_as_resolved": "12%"}, "Young's modulus": {"bar": "missed, with an error in a change of 21% (23% among films), against a bar of 11% and 64% for predicting no change", "least_change_taken_as_resolved": "26%"}, "refractive index": {"bar": "missed, with an error in a change of 4.1% among films, against a bar of 3.5% and 19% for predicting no change", "least_change_taken_as_resolved": "7%"}, "dielectric constant κ": {"bar": "missed, with an error in a change of 37% (45% among films), against a bar of 15% and 90% for predicting no change", "least_change_taken_as_resolved": "57%"}, "mean bond length": {"bar": "missed, with an error in a change of 2.7% among films, against a bar of 2% and 22% for predicting no change", "least_change_taken_as_resolved": "4%"}, "mean coordination number": {"bar": "missed, with an error in a change of 13% (15% among films), against a bar of 10% and 69% for predicting no change", "least_change_taken_as_resolved": "17%"}}}, "atoms_in_the_cell": {"Hf": 9, "In": 12, "O": 62, "Sn": 13}, "density_g_per_cm3": 7.401, "youngs_modulus_gpa": 127.504, "mean_coordination": 5.824, "mean_bond_length_angstrom": 2.106, "formation_energy_ev_per_atom": -2.29, "static_dielectric_constant": 15.389, "refractive_index": 2.116, "bulk_modulus_gpa": 122.309, "shear_modulus_gpa": 48.069, "electronic_dielectric_constant": 4.298, "hse06_gap_between_levels_at_gamma_ev": 2.753, "failures": [], "structure_from_the_learned_potential": {"cubic_cell_side_angstrom": 10.744, "positions_angstrom": {"Hf": [[10.146, 5.555, 0.217], [8.21, 7.235, 2.627], [5.74, 2.445, 5.392], [10.21, 3.815, 6.429], [9.762, 2.324, 0.76], [7.275, 5.156, 6.934], [8.762, 0.455, 6.455], [0.853, 2.272, 8.856], [5.587, 5.72, 4.05]], "In": [[0.474, 1.631, 3.998], [4.686, 10.309, 7.647], [6.217, 4.658, 0.824], [9.812, 7.532, 7.604], [7.712, 0.102, 3.42], [1.608, 8.985, 8.681], [2.993, 7.723, 5.733], [0.011, 9.239, 4.761], [7.117, 7.557, 9.629], [2.463, 1.0, 6.173], [9.673, 9.105, 0.449], [1.791, 7.716, 1.982]], "O": [[5.929, 6.312, 6.013], [8.188, 1.666, 10.197], [3.116, 2.553, 2.522], [0.113, 3.968, 1.345], [2.12, 2.478, 10.671], [2.655, 9.865, 7.148], [7.666, 1.83, 5.123], [4.547, 1.137, 6.229], [6.562, 6.021, 2.298], [7.481, 9.936, 5.341], [9.638, 0.265, 4.443], [5.834, 0.287, 0.86], [10.549, 6.862, 1.922], [4.062, 4.8, 1.179], [7.633, 5.42, 8.89], [1.705, 4.956, 3.157], [8.55, 1.837, 2.328], [0.059, 0.905, 10.258], [9.878, 9.493, 6.671], [1.768, 2.77, 5.267], [3.126, 5.681, 6.562], [1.442, 7.778, 4.085], [0.98, 3.997, 7.736], [10.464, 8.715, 9.316], [7.914, 9.438, 10.158], [8.413, 9.246, 2.224], [9.912, 3.205, 4.529], [2.86, 7.293, 9.056], [3.33, 4.66, 9.173], [6.997, 4.309, 4.918], [4.804, 8.764, 6.249], [7.649, 7.621, 7.534], [6.7, 7.605, 3.992], [8.613, 7.031, 0.437], [9.485, 7.558, 4.297], [0.725, 5.254, 5.497], [0.439, 1.463, 1.997], [10.483, 1.681, 7.188], [0.002, 6.085, 9.11], [4.501, 3.876, 4.575], [1.168, 7.513, 7.044], [3.667, 7.941, 1.069], [0.814, 9.476, 1.341], [2.662, 10.247, 10.018], [3.429, 0.077, 1.75], [8.948, 5.236, 3.123], [7.257, 0.231, 7.759], [1.742, 5.869, 0.521], [2.71, 2.009, 8.061], [5.419, 9.228, 9.434], [9.181, 5.613, 6.503], [5.676, 3.539, 7.179], [5.644, 6.403, 10.389], [8.397, 4.201, 0.525], [5.993, 3.359, 9.938], [3.765, 6.45, 4.155], [1.567, 10.706, 4.633], [5.02, 1.074, 9.099], [6.22, 3.241, 2.441], [10.114, 3.456, 9.691], [8.37, 3.313, 7.37], [5.717, 0.903, 3.742]], "Sn": [[1.686, 0.53, 0.774], [10.738, 6.0, 3.824], [4.309, 9.692, 0.31], [4.84, 1.65, 2.173], [7.998, 3.491, 9.347], [1.821, 5.781, 8.096], [2.653, 4.587, 4.914], [6.834, 0.288, 9.731], [8.138, 3.385, 3.537], [4.415, 2.993, 8.673], [3.693, 6.241, 10.547], [2.205, 3.962, 1.409], [6.67, 8.243, 5.86]]}}, "structure_relaxed_by_dft": {"cubic_cell_side_angstrom": 10.739, "positions_angstrom": {"Hf": [[10.137, 5.546, 0.21], [8.217, 7.232, 2.616], [5.74, 2.442, 5.398], [10.22, 3.811, 6.414], [9.752, 2.315, 0.769], [7.269, 5.171, 6.932], [8.757, 0.46, 6.451], [0.859, 2.268, 8.854], [5.596, 5.707, 4.039]], "In": [[0.474, 1.622, 3.99], [4.698, 10.299, 7.64], [6.22, 4.661, 0.818], [9.804, 7.528, 7.59], [7.708, 0.096, 3.418], [1.603, 8.992, 8.675], [2.998, 7.711, 5.716], [0.018, 9.231, 4.763], [7.113, 7.554, 9.63], [2.46, 1.005, 6.171], [9.673, 9.124, 0.432], [1.789, 7.698, 1.985]], "O": [[5.913, 6.312, 6.003], [8.197, 1.663, 10.181], [3.102, 2.548, 2.533], [0.109, 3.959, 1.358], [2.118, 2.471, 10.667], [2.657, 9.884, 7.16], [7.671, 1.837, 5.123], [4.546, 1.137, 6.231], [6.559, 6.036, 2.277], [7.463, 9.938, 5.34], [9.629, 0.261, 4.446], [5.841, 0.294, 0.874], [10.533, 6.847, 1.93], [4.057, 4.792, 1.178], [7.644, 5.423, 8.891], [1.698, 4.956, 3.153], [8.531, 1.833, 2.328], [0.059, 0.892, 10.248], [9.871, 9.497, 6.673], [1.746, 2.782, 5.282], [3.124, 5.674, 6.556], [1.45, 7.769, 4.083], [0.97, 4.0, 7.746], [10.446, 8.72, 9.296], [7.904, 9.438, 10.156], [8.407, 9.241, 2.214], [9.912, 3.204, 4.513], [2.851, 7.295, 9.051], [3.329, 4.661, 9.169], [6.994, 4.31, 4.923], [4.796, 8.759, 6.233], [7.634, 7.592, 7.526], [6.708, 7.59, 3.988], [8.612, 7.022, 0.434], [9.481, 7.56, 4.305], [0.729, 5.256, 5.5], [0.429, 1.441, 1.99], [10.475, 1.681, 7.181], [0.002, 6.087, 9.104], [4.5, 3.863, 4.588], [1.169, 7.517, 7.027], [3.671, 7.934, 1.068], [0.822, 9.453, 1.329], [2.673, 10.242, 10.016], [3.432, 0.079, 1.758], [8.933, 5.234, 3.133], [7.241, 0.238, 7.754], [1.73, 5.868, 0.52], [2.715, 2.036, 8.051], [5.417, 9.219, 9.435], [9.182, 5.616, 6.484], [5.686, 3.54, 7.188], [5.633, 6.383, 10.355], [8.397, 4.193, 0.529], [5.998, 3.345, 9.944], [3.766, 6.432, 4.139], [1.576, 10.695, 4.627], [5.013, 1.075, 9.105], [6.209, 3.257, 2.46], [10.119, 3.451, 9.699], [8.376, 3.318, 7.355], [5.708, 0.906, 3.752]], "Sn": [[1.691, 0.518, 0.774], [10.722, 5.993, 3.832], [4.314, 9.687, 0.32], [4.837, 1.659, 2.182], [8.003, 3.488, 9.334], [1.821, 5.785, 8.085], [2.652, 4.586, 4.902], [6.828, 0.298, 9.733], [8.132, 3.38, 3.542], [4.421, 2.996, 8.677], [3.684, 6.236, 10.537], [2.196, 3.958, 1.409], [6.664, 8.24, 5.852]]}}, "run_times": ["r²SCAN response to a field in our DFT code, 4 runs (96 to 104 atoms): 34 to 42 s each on one H100."]}